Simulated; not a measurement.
{"formula": "Sc2Ni3Ga9", "space_group": "C2/c", "property": "relaxed structure and formation energy", "method": {"name": "r²SCAN", "program": "dft", "known_error": "On alloys and other crystals with few anions or none in our tests, it missed measured formation enthalpies by 0.05 eV per atom and volumes by 1.5% on average. Its competing phases and elements may have used any of our builds. Put on one zero, their energies agreed within 0.13 meV per atom in nine of ten, but about one magnetic run in fifty ended in another state."}, "notes": ["A learned potential took the relaxation's first steps, and DFT finished it. No distortion of lower symmetry was looked for, except any that an order of spins or orbitals brings, so the crystal may be unstable against one.", "The hull is built from a list of measured and predicted phases of these elements, in the same method. Most of those were relaxed by a learned potential and then loosely by DFT, which in a few left the potential's cell as it was.", "In our tests the cohesive energies of 22 transition metals missed by 0.4 eV per atom on average, and a compound carries its elements' errors in proportion.", "The states at the Fermi level are averaged over about 0.1 eV.", "A label such as Ni1 counts that element's sites, in the structure's order.", "The formation energy is relative to hcp Sc (ferromagnetic in r²SCAN, unlike the real metal; the moments lower that metal by about 40 meV per Sc atom), ferromagnetic fcc Ni and α-Ga.", "Our list of phases has no other structure of this formula, so none was compared."], "values": {"formation_energy_eV_per_atom": -0.475, "energy_above_hull_meV_per_atom": 38, "cohesive_energy_eV_per_atom": 3.87, "band_gap_eV": 0.0, "states_at_fermi_level_per_eV_per_atom": 0.51, "unenhanced_sommerfeld_coefficient_mJ_per_K2_per_mol_of_atoms": 1.21, "density_g_per_cm3": 7.13, "volume_Å3_per_atom": 14.86, "magnetic_order": "none", "dimensions_of_bonding": 3, "is_polar": false, "nearest_neighbours_Å": {"Ni–Ga": 2.44, "Sc–Ga": 2.88}, "neighbours": {"Sc": "11 Ga at 2.88 to 2.96 Å", "Ni1 and Ni2": "8 Ga at 2.44 to 2.52 Å", "Ga1 and Ga4": "2 Ni at 2.44 to 2.45 Å, 6 Ga at 2.68 to 2.73 Å and 2 Sc at 2.92 to 2.93 Å", "Ga2 and Ga5": "3 Ni at 2.45 to 2.52 Å, 5 Ga at 2.68 to 2.76 Å and 3 Sc at 2.88 to 2.96 Å", "Ga3": "3 Ni (1 at 2.47 and 2 at 2.52 Å), 5 Ga (2 at 2.72, 1 at 2.74 and 2 at 2.76 Å) and 2 Sc at 2.92 and 2.93 Å"}, "shortest_distances_of_other_pairs_Å": {"Sc–Ni": 3.31}, "lowest_mixture_of_other_formulas": [{"formula": "ScNiGa5", "space_group": "P4/mmm", "share_of_atoms": 0.464, "formation_energy_eV_per_atom": -0.466, "structure_is_from": "the Materials Project"}, {"formula": "Ni2Ga3", "space_group": "P-3m1", "share_of_atoms": 0.306, "formation_energy_eV_per_atom": -0.426, "structure_is_from": "the Materials Project"}, {"formula": "Sc3NiGa5", "space_group": "P-62m", "share_of_atoms": 0.23, "formation_energy_eV_per_atom": -0.721, "structure_is_by_analogy": true}], "energy_above_that_mixture_meV_per_atom": 38}, "structure": {"cell": {"a": 12.547, "b": 7.234, "c": 10.088, "beta": 114.65}, "sites": [["Sc", "8f", 0.1672, 0.0837, 0.2517], ["Ni", "4c", 0.25, 0.25, 0], ["Ni", "8f", 0.0846, 0.2475, 0.5006], ["Ga", "4e", 0, 0.3661, 0.25], ["Ga", "8f", 0.0598, 0.0791, 0.9291], ["Ga", "8f", 0.1078, 0.4143, 0.0678], ["Ga", "8f", 0.1084, 0.3072, 0.7495], ["Ga", "8f", 0.2275, 0.4153, 0.4264]], "relaxed_in": "r²SCAN", "before_relaxation": {"source": "a calculated one from the Alexandria database", "space_group": "C2/c", "cell": {"a": 12.71, "b": 7.333, "c": 10.186, "beta": 114.66}, "sites": [["Sc", "8f", 0.1676, 0.0831, 0.2518], ["Ni", "4c", 0.25, 0.25, 0], ["Ni", "8f", 0.0842, 0.2475, 0.4999], ["Ga", "4e", 0, 0.3654, 0.25], ["Ga", "8f", 0.0593, 0.0778, 0.9276], ["Ga", "8f", 0.1082, 0.4136, 0.0665], ["Ga", "8f", 0.1092, 0.3075, 0.7493], ["Ga", "8f", 0.2281, 0.4143, 0.4256]]}}, "notes_on_the_results": {"notes": ["No lower state came from starting with parallel or opposed spins."]}, "run_times": {"relaxation_and_ground_state": ["The learned potential PET-OMat, first guess at the structure, which DFT may not use (28 atoms): 11 s on 4 vCPUs (AMD EPYC).", "r²SCAN single point, 11 runs: from 11 s (28 atoms, 100 k-points, light settings) to 97 s (56 atoms, 50 k-points, spin-polarised, light settings) on 16 vCPUs (Intel Xeon), summing to 9.0 min.", "r²SCAN relaxation (28 atoms, 100 k-points, 5 steps): 78 s on 16 vCPUs (Intel Xeon).", "r²SCAN single point with band energies (28 atoms, 128 k-points, bands at 168 k-points): 2.5 min on 16 vCPUs (Intel Xeon).", "Together these used 3.4 vCPU-hours."]}}